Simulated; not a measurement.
{"formula": "ZrFeIrAl", "space_group": "F-43m", "property": "relaxed structure and formation energy", "method": {"name": "r²SCAN", "program": "dft", "known_error": "On alloys and other crystals with few anions or none in our tests, it missed measured formation enthalpies by 0.05 eV per atom and volumes by 1.5% on average. Its competing phases and elements may have used one too. Put on one zero, their energies agreed within 0.13 meV per atom in nine of ten, but about one magnetic run in fifty ended in another state."}, "notes": ["A learned potential took the relaxation's first steps, and DFT finished it. No distortion of lower symmetry was looked for, except any that an order of spins or orbitals brings, so the crystal may be unstable against one.", "The values with spin–orbit coupling rest on a further run, with no atom moved. All the others leave it out.", "The hull is built from a list of measured and predicted phases of these elements, in the same method. Most of those were relaxed by a learned potential and then loosely by DFT, which in a few left the potential's cell as it was.", "In our tests the cohesive energies of 22 transition metals missed by 0.4 eV per atom on average, and a compound carries its elements' errors in proportion.", "Our list of phases has no other structure of this formula, so none was compared.", "r²SCAN puts the magnetic metals Cr, Fe and Co too low in energy beside many of their compounds, so one that has been made can seem unstable, most of all where that element is among its competing phases. In our tests, the formation energies of CoSb, Co₂P, Zr₂Co, HfCo₂, FeGe, FeSi and Cr₃Si lay about 0.1 to 0.2 eV per atom above measured ones, but those of Pt's alloys with Cr or Fe (CrPt₃, FePt, FePt₃ and Fe₃Pt) lay about as far below.", "In an intermetallic compound, boride, carbide or silicide of a transition metal, the gap in r²SCAN can be too wide as well as too narrow."], "caution": "Some of these results are doubtful; see the notes after them.", "structure": {"cell": {"a": 6.183}, "sites": [["Zr", "4a", 0, 0, 0], ["Fe", "4c", 0.25, 0.25, 0.25], ["Ir", "4d", 0.75, 0.75, 0.75], ["Al", "4b", 0.5, 0.5, 0.5]], "relaxed_in": "r²SCAN", "before_relaxation": {"source": "a calculated one from the Open Quantum Materials Database", "space_group": "F-43m", "cell": {"a": 6.217}, "sites": [["Zr", "4a", 0, 0, 0], ["Fe", "4c", 0.25, 0.25, 0.25], ["Ir", "4d", 0.75, 0.75, 0.75], ["Al", "4b", 0.5, 0.5, 0.5]]}}, "values": {"formation_energy_eV_per_atom": -0.646, "energy_above_hull_meV_per_atom": 122, "cohesive_energy_eV_per_atom": 5.91, "band_gap_eV": 0.57, "gap_is_direct": false, "least_direct_gap_eV": 0.61, "density_g_per_cm3": 10.29, "volume_Å3_per_atom": 14.78, "magnetic_order": "none", "formation_energy_with_spin_orbit_eV_per_atom": -0.64, "band_gap_with_spin_orbit_eV": 0.53, "least_direct_gap_with_spin_orbit_eV": 0.59, "dimensions_of_bonding": 3, "is_polar": false, "nearest_neighbours_Å": {"Fe–Al": 2.68, "Ir–Al": 2.68, "Zr–Fe": 2.68}, "neighbours": {"Zr": "4 Fe at 2.68 Å, 4 Ir at 2.68 Å and 6 Al at 3.09 Å", "Fe": "4 Zr at 2.68 Å, 4 Al at 2.68 Å and 6 Ir at 3.09 Å", "Ir": "4 Al at 2.68 Å, 4 Zr at 2.68 Å and 6 Fe at 3.09 Å", "Al": "4 Fe at 2.68 Å, 4 Ir at 2.68 Å and 6 Zr at 3.09 Å"}, "lowest_mixture_of_other_formulas": [{"formula": "ZrIrAl", "space_group": "Pnma", "share_of_atoms": 0.75, "formation_energy_eV_per_atom": -1.024, "structure_is_from": "Alexandria"}, {"formula": "Fe", "share_of_atoms": 0.25}], "energy_above_that_mixture_meV_per_atom": 122}, "notes_on_the_results": {"notes": ["With a gap as narrow as this crystal's, r²SCAN can put the wrong valley lowest, as it does in Ge.", "The formation energy is relative to ω-Zr (lower in r²SCAN than its usual form), ferromagnetic bcc Fe, fcc Ir and fcc Al.", "No moments survive from a start with parallel spins.", "The band gap is indirect, from Γ to X. The least direct gap lies at Γ."]}, "run_times": {"relaxation_and_ground_state": ["The learned potential PET-OMat, first guess at the structure, which DFT may not use (4 atoms): 10 s on 4 vCPUs (Intel Xeon).", "r²SCAN single point, 4 runs (4 atoms): from 4 s (6×6×6 k-mesh) to 8 s (864 k-points) on 4 vCPUs (AMD EPYC), summing to 25 s.", "r²SCAN relaxation (4 atoms, 7×7×7 k-mesh, 4 steps): 6 s on 4 vCPUs (AMD EPYC).", "r²SCAN single point with band energies, 2 runs (4 atoms, 7×7×7 k-mesh): 7 s (bands at 73 k-points) and 7 s (bands at 5 k-points) on 4 vCPUs (AMD EPYC).", "r²SCAN+SOC single point with band energies (4 atoms, 6×6×6 k-mesh, bands at 8 k-points): 8 s on 4 vCPUs (AMD EPYC).", "Together these used 4.2 vCPU-minutes."]}}